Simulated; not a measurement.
{"formula": "Rb2CeTe3", "space_group": "C2/m", "property": "relaxed structure and formation energy", "method": {"name": "r²SCAN+rVV10", "program": "dft", "known_error": "On compounds with a large volume per atom in our tests, it missed measured formation enthalpies by 0.06 eV per atom and volumes by 1.7% on average. Its competing phases and elements may have used any of our builds. Put on one zero, their energies agreed within 0.13 meV per atom in nine of ten, but about one magnetic run in fifty ended in another state."}, "notes": ["A learned potential took the relaxation's first steps, and DFT finished it. No distortion of lower symmetry was looked for, except any that an order of spins or orbitals brings, so the crystal may be unstable against one.", "The values with spin–orbit coupling rest on a further run, with no atom moved. All the others leave it out.", "The hull is built from a list of measured and predicted phases of these elements, in the same method. Most of those were relaxed by a learned potential and then loosely by DFT, which in a few left the potential's cell as it was.", "A label such as Rb1 counts that element's sites, in the structure's order.", "The formation energy is relative to bcc Rb, fcc Ce and trigonal Te.", "Our list of phases has no other structure of this formula, so none was compared.", "r²SCAN leaves the 4f electron of trivalent Ce at the Fermi level, which can make an insulator a metal. A partly filled 4f shell has several states in r²SCAN, and a calculation can end in one that is up to 0.1 eV per atom above the lowest.", "Without spin–orbit coupling, a narrow gap in r²SCAN+rVV10 of a compound of Sb, Te, Hg or Tl can be too wide as well as too narrow.", "With spin–orbit coupling a gap in r²SCAN+rVV10 is usually too narrow, so it needn't be nearer the real one than the gap without."], "caution": "Some of these results are doubtful; see the notes after them.", "structure": {"cell": {"a": 8.222, "b": 14.215, "c": 8.79, "beta": 108.31}, "sites": [["Rb", "2a", 0, 0, 0], ["Rb", "2d", 0, 0.5, 0.5], ["Rb", "4g", 0, 0.3486, 0], ["Ce", "4h", 0, 0.1684, 0.5], ["Te", "4i", 0.1953, 0, 0.7028], ["Te", "8j", 0.2411, 0.1874, 0.2902]], "relaxed_in": "r²SCAN+rVV10", "before_relaxation": {"source": "a calculated one, made by putting other elements into a structure from the Materials Project or the Crystallography Open Database and relaxing it with the learned potential PET-OMat", "space_group": "C2/m", "cell": {"a": 8.291, "b": 14.35, "c": 8.995, "beta": 108.34}, "sites": [["Rb", "2a", 0, 0, 0], ["Rb", "2d", 0, 0.5, 0.5], ["Rb", "4g", 0, 0.3469, 0], ["Ce", "4h", 0, 0.1681, 0.5], ["Te", "4i", 0.1909, 0, 0.7026], ["Te", "8j", 0.2392, 0.1897, 0.2938]]}}, "values": {"formation_energy_eV_per_atom": -1.391, "energy_above_hull_meV_per_atom": 63, "cohesive_energy_eV_per_atom": 3.64, "band_gap_eV": 0.91, "gap_is_direct": true, "least_direct_gap_eV": 0.91, "density_g_per_cm3": 4.72, "volume_Å3_per_atom": 40.64, "magnetic_order": "none", "formation_energy_with_spin_orbit_eV_per_atom": -1.396, "band_gap_with_spin_orbit_eV": 0.74, "least_direct_gap_with_spin_orbit_eV": 0.74, "dimensions_of_bonding": 3, "is_polar": false, "nearest_neighbours_Å": {"Ce–Te": 3.11, "Rb–Te": 3.47}, "neighbours": {"Rb1": "6 Te (2 at 3.47 and 4 at 3.79 Å) [RbTe₆ octahedron, angles 76 to 104°]", "Rb2": "6 Te (2 at 3.50 and 4 at 3.54 Å) [RbTe₆ octahedron, angles 82 to 98°]", "Rb3": "6 Te (2 at 3.54, 2 at 3.69 and 2 at 3.84 Å) [RbTe₆ octahedron, angles 75 to 109°]", "Ce": "6 Te (4 at 3.11 and 2 at 3.12 Å) [CeTe₆ octahedron, angles 79 to 98°]", "Te1": "2 Ce at 3.11 Å (101° apart) and 4 Rb (1 at 3.47, 1 at 3.50 and 2 at 3.69 Å)", "Te2": "2 Ce at 3.11 and 3.12 Å (99° apart) and 4 Rb (2 at 3.54, 1 at 3.79 and 1 at 3.84 Å)"}, "lowest_mixture_of_other_formulas": [{"formula": "RbCeTe2", "space_group": "R-3m", "share_of_atoms": 0.667, "formation_energy_eV_per_atom": -1.664, "structure_is_from": "the Materials Project"}, {"formula": "Rb2Te2", "space_group": "Pbam", "share_of_atoms": 0.333, "formation_energy_eV_per_atom": -1.033, "structure_is_from": "the Materials Project"}], "energy_above_that_mixture_meV_per_atom": 63}, "notes_on_the_results": {"notes": ["Through its 6 Te, Ce shares edges with 3 Ce. That count leaves out Rb.", "The relaxed crystal is itself among the listed phases, one built by analogy with a form of Rb₂UTe₃.", "No moments survive from a start with parallel spins.", "The band gap is direct, at Γ. The valence bands are as high at the zone-boundary point k = (0, 1, 0), to within 0.01 eV. The conduction bands are as low at the zone-boundary point k = (0, 0, 0.5), to within 0.01 eV. Here k is in the reciprocal axes of the conventional cell.", "Its Ce comes out tetravalent, with no moment, which is doubtful in a compound without N, O, F or Cl: in our tests Ce was trivalent in all 30 such compounds that had a gap and a measured structure, though most of their formulas ask for that. So the real crystal, if it exists, may have moments on Ce, and then a narrower gap or none, whatever the method's usual error."]}, "run_times": {"relaxation_and_ground_state": ["The learned potential PET-MAD, first guess at the structure, which DFT may not use (12 atoms): 12 s on 4 vCPUs (Intel Xeon).", "r²SCAN+rVV10 single point, 2 runs (12 atoms, 3×3×3 k-mesh): 20 s and 36 s (spin-polarised) on 4 vCPUs (Intel Xeon).", "r²SCAN+rVV10 single point (12 atoms, 128 k-points): 20 s on 16 vCPUs (Intel Xeon).", "r²SCAN+rVV10 relaxation, 2 runs (12 atoms): 10 s (36 k-points, 5 steps) and 11 s (100 k-points, 2 steps) on 16 vCPUs (AMD EPYC).", "r²SCAN+rVV10 single point with band energies, 2 runs (12 atoms, 63 k-points): 12 s (bands at 98 k-points) and 23 s (bands at 50 k-points) on 16 vCPUs.", "r²SCAN+rVV10+SOC single point with band energies, 2 runs (12 atoms, 3×3×3 k-mesh): 14 s (bands at 11 k-points) and 42 s (with a search for the band edges over many further k-points) on 16 vCPUs.", "Together these used 40 vCPU-minutes."]}}